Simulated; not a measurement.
{"step": "cyclo[C(CH2CH3)(SiH2)CHCHCHCH]* → (EtCp)* + SiH2*", "abbreviations": {"EtCp": "ethylcyclopentadienyl, C7H9"}, "face": "CoSi₂(110)", "about": "Part of a network of reactions for the thermal atomic layer deposition of CoSi2 on itself. The slab was cut from the crystal at rev-vdW-DF2's lattice (a = 5.349 Å), and is 7.6 Å thick, with its lowest 60% of atoms held and Co and Si outermost. In rev-vdW-DF2 its surface energy is 16% above that of the lowest face that was tried, (111), at chemical potentials midway between those of the film's equilibria with its two neighbouring solids. In rev-vdW-DF2's tests of this slab with Cl, CO and an adatom, a finer k-mesh than the energies' moved an energy of adsorption by up to 0.03 eV (1.8%), a wider cell (where the site was the same) by 0.02 eV (1.3%), and more held layers by 0.03 eV (1.8%), where the percentages are of those energies' mean size.", "method": "Plane-wave PAW DFT in our DFT code. rev-vdW-DF2 made the structures and vibrations, from starts that learned potentials proposed, and r²SCAN+rVV10, optB88-vdW and RPBE are single points on those structures. optB88-vdW is close kin to rev-vdW-DF2, so their agreement shows little, and RPBE has no dispersion, so it binds large fragments too weakly. A star marks what is adsorbed. Each fragment is alone in its cell on a clean face, where a film that grows is crowded and rough. Energies are electronic, with no zero-point energy unless they say so. The slab is Co30Si60, with its lowest 54 atoms held, in a cell of 1.21 nm² by 27.5 Å, with a dipole correction. Its k-mesh is 2×2 shifted for structures and 3×3 shifted for energies, which are extrapolated from a Gaussian smearing of 0.2 eV. Each energy had a search for lower electronic states. rev-vdW-DF2's also tested for a magnet, and the other methods have spin only where it found one. Wavenumbers are with the slab held still, so by the reduced mass the stretch of a bond to one of its atoms is too low, by up to about half where that atom is much the lighter. Reactants and products are each at their lowest found, and apart, from runs that aren't among those timed here. Atoms count as bonded within 1.22 times the sum of their covalent radii plus 0.1 Å, and hollows of different stacking aren't told apart.", "search": "The learned potential PET-MAD began 18 scans and 40 guesses with the bonds half made, and refined the lowest, which it also tried at 24 other places. Another learned potential climbed from 32 copies of the lowest tops. DFT tried 3 of the lowest paths, and a lower one may exist. Moves between sites and conformers are taken to be faster than the step. One calculator jumped between all these structures, which is the likely cause of any warning on its trajectory's energy.", "known_errors": ["Against 15 barriers of small molecules on Ru, Rh, Ir and NiAl, derived from measurements (three are those of functionals that match molecular beams, one of them RPBE), the mean absolute error was 0.41 eV (46% of the mean size) in rev-vdW-DF2, 0.50 (55%) in r²SCAN+rVV10, 0.35 (39%) in optB88-vdW and 0.16 (18%) in RPBE. On average rev-vdW-DF2 put the 7 from the gas 0.56 eV (77%) too low, the 5 splittings on the surface 0.29 eV (31%) too low and the 3 recombinations 0.28 eV (22%) too high. In rev-vdW-DF2, 29 differences between them of over 0.2 eV (0.87 on average) were 58% off, and 86% had the right sign. So rev-vdW-DF2 missed our pass mark (0.2 eV and 25%, with differences under 50% off and 85% right in sign). RPBE met it. Trends between faces are barely tested. No measured case had a halogen, a precursor or a large ligand, or was on Mo or a silicide.", "A random 162 steps were searched again on PET-MAD alone, about three times as hard and from another seed. In rev-vdW-DF2 its top was over 0.1 eV lower (about 14% of a typical barrier) in 24, and that much higher in 11. Only 10 of the lower ones were converged saddles that lead to the products, and those were at most 0.5 eV lower.", "As a test of the program alone, VASP made r²SCAN+rVV10 single points on the same structures for 1099 steps of smaller fragments without spin. Its barriers differed from our DFT code's by a mean 0.004 eV (0.6% of their mean size), and by at most 0.03."], "outcome": "The top is a saddle that was converged on DFT's forces, with a negative curvature along its mode. DFT relaxations from its two sides gave the structures before and after it. Those could stop at 0.05 eV/Å, so either may be a shelf and no true minimum.", "top_above_the_reactants_eV": {"rev-vdW-DF2": 0.73, "r²SCAN+rVV10": 0.83, "optB88-vdW": 0.77, "RPBE": 0.57, "range": "0.26 eV, 36% of their mean size (0.10 eV without RPBE)"}, "reaction_energy_eV": {"rev-vdW-DF2": -0.01, "r²SCAN+rVV10": -0.17, "optB88-vdW": 0.21, "RPBE": -0.07, "range": "0.38 eV, 330% of their mean size (0.38 eV without RPBE)", "signs": "differ"}, "rates": {"about": "By transition-state theory, at kT/h over the highest in free energy of the top and the two sides, with no tunnelling, diffusion or count of equivalent paths. Where two fragments meet, a constant is per site, and is to be multiplied by both coverages. The adsorbate's atoms vibrate harmonically on a rigid slab, with imaginary modes and those under 50 cm⁻¹ raised to that, which understates the entropy of what is loosely bound.", "°C": [200, 300, 400], "forward": {"rev-vdW-DF2_zero_point_change_to_the_top_eV": -0.04, "rev-vdW-DF2_prefactor_over_the_top_at_300_°C_per_s": "1.2e+14", "log10_rate_constant_per_s": {"rev-vdW-DF2": [6.6, 8.0, 9.0], "r²SCAN+rVV10": [5.5, 7.1, 8.2], "optB88-vdW": [6.2, 7.7, 8.7], "RPBE": [8.4, 9.5, 10.2], "range": [2.9, 2.4, 2.0], "range_without_RPBE": [1.1, 0.9, 0.8]}}, "backward": {"rev-vdW-DF2_zero_point_change_to_the_top_eV": 0.04, "rev-vdW-DF2_prefactor_over_the_top_at_300_°C_per_s": "1.0e+13", "log10_rate_constant_per_s": {"rev-vdW-DF2": [4.7, 6.1, 7.1], "r²SCAN+rVV10": [1.9, 3.8, 5.2], "optB88-vdW": [6.5, 7.7, 8.5], "RPBE": [5.8, 7.0, 7.9], "range": [4.6, 3.9, 3.3], "range_without_RPBE": [4.6, 3.9, 3.3]}}}, "in_rev-vdW-DF2": {"apart": {"cyclo[C(CH2CH3)(SiH2)CHCHCHCH]*": "Si to 1 Co and 1 Si; H to 1 Co; C to 1 Si (×2)", "(EtCp)*": "C to 1 Co and 1 Si (×2); C to 1 Co", "SiH2*": "Si to 1 Co and 2 Si; H to 1 Co"}, "along_the_path": {"before": {"eV_against_the_top_on_the_structures_mesh": -0.05, "parting_C8–Si9_Å": 2.07, "bonded": "Si to 1 Co"}, "top": {"eV_against_the_top_on_the_structures_mesh": 0.0, "parting_C8–Si9_Å": 2.38, "bonded": "Si to 1 Co and 1 Si; C to 1 Co; C to 1 Si"}, "after": {"eV_against_the_top_on_the_structures_mesh": -0.19, "parting_C8–Si9_Å": 3.29, "bonded": "Si to 1 Co and 1 Si; C to 1 Co; C to 1 Si"}}, "at_the_top": {"bonds_to_the_slab_Å": {"Si9–Co(s)": [2.2], "Si9–Si(s)": [2.76], "C14–Co(s)": [2.35], "C16–Si(s)": [2.28]}, "own_bonds_Å": {"C1–C5": 1.53, "C5–C8": 1.52, "C8–Si9": 2.38, "Si9–H10": 1.5, "Si9–H11": 1.5, "C8–C12": 1.45, "C12–C14": 1.39, "C14–C16": 1.46, "C8–C18": 1.42, "C16–C18": 1.42}, "bader_charge_e": 0.03, "bader_charges_e": {"C1": 0.03, "C5": 0.06, "C8": -0.19, "Si9": 1.64, "C12": -0.04, "C14": -0.13, "C16": -0.25, "C18": -0.04}, "work_function_eV": {"clean": 5.09, "with_it": 4.27}, "d_band_centre_of_the_bonded_atoms_when_clean_eV": -1.17, "largest_move_of_a_slab_atom_Å": 0.2, "wavenumbers_cm-1": "107i 33 59 85 102 137 144 162 169 198 239 277 344 410 473 547 563 612 642 691 708 758 790 805 847 857 878 932 961 993 1025 1037 1043 1068 1172 1211 1246 1280 1327 1339 1366 1393 1430 1449 1454 1457 2085 2094 2923 2934 2948 2951 3011 3020 3033 3121 3124", "structure_Å": "C1 0.00 0.00 5.18; H2 0.06 0.59 6.11; H3 -0.38 0.67 4.39; H4 -0.74 -0.80 5.34; C5 1.37 -0.58 4.83; H6 2.13 0.22 4.81; H7 1.69 -1.27 5.63; C8 1.39 -1.38 3.53; Si9 1.97 0.42 2.08; H10 3.34 0.51 2.68; H11 1.13 1.36 2.90; C12 2.51 -2.23 3.15; H13 3.53 -2.10 3.49; C14 2.05 -3.23 2.31; H15 2.61 -4.15 2.06; C16 0.61 -3.03 2.10; H17 -0.07 -3.83 1.81; C18 0.24 -1.92 2.90; H19 -0.78 -1.53 2.98; Co(s) 1.44 -0.05 0.00; Si(s) 2.02 2.25 0.02; Co(s) 2.68 -3.62 0.07; Si(s) 0.79 -2.21 -0.02"}}, "run_times": ["a search for a fragment's poses with the learned potential PET-MAD (109 atoms): 1,077 s on 16 vCPUs (AMD EPYC).", "a search for a step's saddles with the learned potential PET-MAD (109 atoms): 3,131 s on 16 vCPUs (AMD EPYC).", "rev-vdW-DF2 search for a saddle and its ends in our DFT code, with the learned potential PET-MAD choosing the steps, 2 runs (109 atoms): 670 to 963 s each on 16 vCPUs (AMD EPYC, Intel Xeon).", "rev-vdW-DF2 relaxation of a slab in our DFT code (90 atoms): 25 s on 16 vCPUs (AMD EPYC).", "rev-vdW-DF2 single point on a slab in our DFT code, with a search for lower electronic states, 3 runs (90 to 109 atoms): 54 to 509 s each on 16 vCPUs (AMD EPYC, Intel Xeon).", "r²SCAN+rVV10 single point on a slab in our DFT code, with a search for lower electronic states, 2 runs (90 to 109 atoms): 257 to 262 s each on 16 vCPUs (Intel Xeon).", "optB88-vdW single point on a slab in our DFT code, with a search for lower electronic states, 2 runs (90 to 109 atoms): 51 to 86 s each on 16 vCPUs (AMD EPYC).", "RPBE single point on a slab in our DFT code, with a search for lower electronic states, 2 runs (90 to 109 atoms): 42 to 65 s each on 16 vCPUs (AMD EPYC).", "searches for saddles and their ends with a learned potential, and not DFT (109 atoms): 28 s on one shared H100.", "rev-vdW-DF2 force constants of an adsorbate by finite differences in our DFT code, 4 runs (109 atoms): 420 to 1,406 s each on 16 vCPUs (AMD EPYC, Intel Xeon)."]}